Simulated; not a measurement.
{"material": "amorphous Si₃₈C₃₃N₂₉ at 2.188 g/cm³", "family": "covalent amorphous films", "design": {"base": "C", "second": "N", "second_percent": 29, "third": "Si", "third_percent": 38, "fourth": null, "fourth_percent": 0, "packing": 75}, "nominal_atomic_percent": {"C": 33.0, "N": 29.0, "Si": 38.0}, "method": "One cell of this glass, which learned potentials quenched from the melt and DFT then relaxed. One cell's values scatter about the glass's. Springs hindered gas molecules from forming while it was hot, and where there is Si they also hinder any O from bonding to C or H. The density is an input. So fast a quench leaves far more dangling bonds than a real film has, and the composition may really crystallise or unmix. VASP then calculated the cells in r²SCAN+rVV10 at one k-point, without spin. A cell counts as relaxed if no force is over 0.15 eV/Å. A learned potential proposes how the ions follow a strain or a field, and directions in which it slides are pinned. That can leave one cell's modulus a fifth too high. The moduli are Voigt's averages, an upper bound. Neighbours are counted within 0.4 Å of the sum of their covalent radii but not across four-membered rings, and their means are over the atoms other than hydrogen. The mean bond length averages each kind of bond's median, and leaves out bonds to hydrogen. The formation energy is from the elements' crystals and molecules, whose runs had their own cutoff and k-meshes, with no correction. The electrons' responses are plain r²SCAN's. The spectrum is of independent electrons on a finer mesh, with the empty bands raised by HSE06's shift. The index is at 633 nm, from ε∞ in a finite field, with that spectrum's dispersion. A defect's absorption can pull a cell's index below √ε∞.", "check_against_measurements": {"summary": "Against measurements on deposited films, at their measured densities, this method's mean error, and its root-mean-square error in a change, were: Young's modulus 15% high and 31% (9 cases, and 4 with no value); index 31% high and 76% (10 cases, and 7 with no value); dielectric constant κ 4% low and 23% (13 cases, and 1 with no value). Over amorphous materials of all sorts, they were 1% high and 2% for 50 bond lengths, and 1% high and 13% for 53 coordination numbers. The index did no better than predicting no change. No formation energy or thermal conductivity was compared.", "properties": {"Young's modulus": {"bar": "missed, with an error in a change of 31%, against a bar of 22% and 143% for predicting no change", "least_change_taken_as_resolved": "37%"}, "dielectric constant κ": {"bar": "missed, with an error in a change of 23%, against a bar of 15% and 40% for predicting no change", "least_change_taken_as_resolved": "27%"}, "mean bond length": {"bar": "missed, with an error in a change of 2.7% among films, against a bar of 2% and 22% for predicting no change", "least_change_taken_as_resolved": "4%"}, "mean coordination number": {"bar": "missed, with an error in a change of 13% (15% among films), against a bar of 10% and 69% for predicting no change", "least_change_taken_as_resolved": "17%"}}, "failed": {"refractive index": "an error in a change of 76%, against a bar of 3.5% and 18% for predicting no change"}}, "atoms_in_the_cell": {"C": 34, "N": 30, "Si": 39}, "density_g_per_cm3": 2.188, "youngs_modulus_gpa": 143.06, "mean_coordination": 3.282, "mean_bond_length_angstrom": 1.775, "formation_energy_ev_per_atom": -0.094, "pressure_gpa": -4.351, "static_dielectric_constant": 9.523, "refractive_index": 2.356, "bulk_modulus_gpa": 88.189, "shear_modulus_gpa": 58.172, "electronic_dielectric_constant": 5.895, "hse06_gap_between_levels_at_gamma_ev": 1.195, "failures": [], "structure_from_the_learned_potential": {"cubic_cell_side_angstrom": 11.345, "positions_angstrom": {"C": [[9.881, 2.933, 7.526], [4.518, 9.712, 7.833], [7.899, 5.268, 3.807], [5.184, 7.764, 2.485], [10.843, 2.032, 7.263], [4.684, 9.665, 6.364], [6.135, 9.558, 0.836], [10.441, 7.968, 5.232], [8.896, 10.858, 3.311], [10.419, 7.311, 6.292], [3.967, 10.832, 8.458], [10.519, 1.713, 0.584], [9.076, 7.306, 1.01], [6.918, 2.087, 3.477], [5.267, 4.62, 0.698], [4.159, 0.331, 2.798], [5.683, 8.663, 1.68], [3.301, 5.4, 2.84], [2.654, 4.609, 1.915], [1.131, 7.81, 8.035], [4.623, 4.201, 6.388], [5.018, 5.246, 5.568], [4.873, 8.581, 5.503], [4.224, 10.774, 3.726], [7.975, 1.109, 0.827], [1.821, 1.016, 10.865], [1.591, 11.147, 10.346], [6.504, 3.751, 0.745], [8.736, 0.409, 7.972], [1.712, 8.568, 9.276], [9.245, 1.422, 0.729], [7.902, 7.225, 0.145], [6.224, 2.986, 4.273], [7.247, 6.102, 10.976]], "N": [[10.582, 9.406, 11.049], [1.93, 8.586, 0.584], [8.799, 10.156, 2.1], [9.745, 10.638, 4.284], [0.969, 6.638, 2.549], [2.736, 0.593, 6.231], [0.19, 1.109, 6.93], [4.241, 7.191, 10.321], [8.253, 5.374, 8.463], [1.603, 6.028, 10.968], [0.82, 9.824, 5.523], [2.615, 8.308, 3.446], [2.4, 5.121, 8.325], [8.054, 9.931, 10.623], [6.766, 6.516, 6.986], [3.386, 2.553, 8.618], [1.943, 6.822, 5.625], [0.865, 3.482, 10.145], [5.397, 4.794, 8.964], [11.278, 9.106, 2.554], [9.314, 8.009, 8.739], [10.951, 5.524, 8.786], [7.041, 3.176, 7.059], [5.089, 1.209, 6.434], [9.272, 10.882, 8.546], [4.076, 7.024, 7.571], [8.91, 5.374, 3.218], [6.499, 8.047, 9.169], [10.974, 4.658, 1.11], [9.333, 3.785, 10.372]], "Si": [[10.959, 9.484, 4.233], [2.223, 10.32, 8.796], [10.795, 3.391, 11.22], [6.649, 2.15, 1.595], [4.463, 1.329, 1.383], [9.613, 4.382, 8.777], [2.44, 6.565, 7.347], [8.39, 2.088, 6.811], [10.723, 7.09, 8.132], [1.417, 8.28, 2.191], [6.954, 8.626, 10.771], [1.132, 5.455, 1.302], [7.759, 7.096, 8.36], [4.204, 11.3, 5.546], [3.665, 3.533, 0.756], [0.962, 8.205, 6.175], [7.668, 10.638, 0.816], [6.771, 4.833, 7.763], [2.224, 6.639, 3.831], [1.132, 5.078, 9.544], [4.765, 8.017, 8.805], [5.456, 5.753, 10.487], [8.037, 4.496, 0.077], [5.047, 5.82, 2.301], [9.413, 9.458, 9.758], [0.718, 0.716, 1.042], [6.085, 4.785, 4.074], [5.687, 2.732, 6.0], [3.912, 4.208, 8.144], [4.242, 8.833, 3.752], [2.536, 7.474, 10.669], [7.982, 0.911, 4.31], [1.296, 11.123, 6.67], [5.223, 6.938, 6.291], [2.439, 2.614, 10.192], [9.932, 8.932, 1.399], [9.516, 5.559, 1.507], [0.932, 9.471, 10.809], [3.771, 1.145, 7.616]]}}, "structure_relaxed_by_dft": {"cubic_cell_side_angstrom": 11.345, "positions_angstrom": {"C": [[9.803, 2.847, 7.367], [4.459, 9.764, 7.874], [7.894, 5.232, 3.789], [5.184, 7.905, 2.476], [10.763, 1.946, 7.115], [4.723, 9.73, 6.378], [6.148, 9.731, 0.853], [10.405, 7.926, 5.337], [8.922, 10.946, 3.399], [10.31, 7.259, 6.386], [3.844, 10.873, 8.427], [10.597, 1.732, 0.68], [8.898, 7.317, 1.023], [6.883, 2.201, 3.411], [5.31, 4.663, 0.619], [4.153, 0.388, 2.781], [5.702, 8.833, 1.714], [3.344, 5.434, 2.804], [2.676, 4.627, 1.88], [1.081, 7.774, 8.101], [4.534, 4.276, 6.333], [5.026, 5.319, 5.56], [4.9, 8.642, 5.53], [4.198, 10.823, 3.72], [8.035, 1.172, 0.841], [1.894, 1.022, 10.954], [1.587, 11.16, 10.428], [6.541, 3.785, 0.608], [9.399, 11.002, 7.853], [1.668, 8.578, 9.345], [9.315, 1.455, 0.814], [7.807, 7.282, 0.117], [6.03, 3.021, 4.146], [7.326, 6.163, 10.599]], "N": [[10.624, 9.221, 11.265], [1.977, 8.564, 0.669], [8.816, 10.228, 2.173], [9.746, 10.644, 4.37], [0.969, 6.609, 2.575], [2.693, 0.58, 6.209], [0.146, 1.059, 6.785], [4.219, 7.174, 10.321], [8.335, 5.225, 8.295], [1.569, 6.032, 10.973], [0.809, 9.766, 5.574], [2.584, 8.3, 3.524], [2.42, 5.13, 8.372], [8.167, 9.942, 10.669], [6.72, 6.554, 7.196], [3.355, 2.566, 8.606], [1.893, 6.792, 5.675], [0.91, 3.451, 10.174], [5.404, 4.739, 8.907], [11.237, 9.041, 2.661], [9.302, 7.795, 8.977], [10.98, 5.382, 8.739], [7.01, 3.326, 6.788], [5.016, 1.293, 6.417], [9.993, 10.399, 8.683], [4.043, 7.095, 7.59], [8.836, 5.321, 3.084], [6.428, 8.259, 9.186], [10.933, 4.688, 1.046], [9.363, 3.703, 10.302]], "Si": [[10.919, 9.465, 4.318], [2.132, 10.333, 8.851], [10.81, 3.36, 11.198], [6.695, 2.25, 1.549], [4.493, 1.423, 1.415], [9.633, 4.238, 8.685], [2.439, 6.562, 7.397], [8.379, 2.404, 6.289], [10.658, 6.981, 8.23], [1.399, 8.264, 2.258], [6.884, 8.79, 10.768], [1.112, 5.446, 1.297], [7.69, 6.924, 8.758], [4.21, 11.344, 5.526], [3.719, 3.59, 0.731], [0.927, 8.165, 6.256], [7.747, 10.71, 0.827], [6.798, 4.838, 7.69], [2.223, 6.612, 3.864], [1.138, 5.049, 9.559], [4.723, 8.093, 8.848], [5.446, 5.742, 10.407], [8.043, 4.518, 11.204], [5.09, 5.934, 2.24], [9.525, 9.255, 9.931], [0.766, 0.642, 1.082], [6.009, 4.814, 3.995], [5.58, 2.796, 5.88], [3.906, 4.219, 8.13], [4.203, 8.898, 3.752], [2.525, 7.468, 10.711], [7.877, 0.969, 4.304], [1.279, 11.09, 6.662], [5.256, 6.988, 6.373], [2.485, 2.608, 10.221], [9.873, 8.92, 1.522], [9.426, 5.532, 1.38], [0.94, 9.482, 10.969], [3.705, 1.197, 7.578]]}}, "run_times": ["melt and quenches on learned NEPs in LAMMPS, and an anneal on PET-MAD-S 1.6, 6 runs (97 to 103 atoms): 4,139 to 6,689 s each on 4 vCPUs (AMD EPYC).", "r²SCAN+rVV10 relaxation in VASP, 6 runs (97 to 103 atoms): 373 to 1,469 s each on 16 vCPUs (AMD EPYC, Intel Xeon).", "r²SCAN response to a field in VASP, 4 runs (97 to 103 atoms): 895 to 2,063 s each on 16 vCPUs (AMD EPYC, Intel Xeon).", "r²SCAN response to a field in VASP (again, by damped steps, as the Born charges had missed their sum rule), with no result: 9,960 s on 16 vCPUs (AMD EPYC).", "r²SCAN+rVV10 elastic constants in VASP, 6 runs (97 to 103 atoms): 803 to 2,093 s each on 16 vCPUs (AMD EPYC, Intel Xeon).", "HSE06 levels in VASP, 4 runs (97 to 103 atoms): 87 to 146 s each on 16 vCPUs (AMD EPYC, Intel Xeon).", "r²SCAN optical spectrum in VASP, 4 runs (97 to 103 atoms): 381 to 943 s each on 16 vCPUs (AMD EPYC, Intel Xeon).", "r²SCAN response to a field in VASP (again, by damped steps, as the Born charges had missed their sum rule), 3 runs (97 to 103 atoms): 8,815 to 9,818 s each on 16 vCPUs (AMD EPYC).", "r²SCAN+rVV10 force constants in VASP, 3 runs (97 to 103 atoms): 458 to 1,541 s each on 16 vCPUs (AMD EPYC, Intel Xeon)."]}